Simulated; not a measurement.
{"formula": "ZrAu2", "space_group": "I4/mmm", "property": "an error bar on a formation energy", "method": {"name": "BEEF-vdW's ensemble, starting from the crystal as relaxed in r²SCAN", "program": "VASP 6.6.1", "settings": {"compare": "elements"}, "run_in": "BEEF-vdW", "as_run": ["Energies in BEEF-vdW, by VASP. Each spread is one standard deviation over its ensemble of functionals, with the structures and densities held.", "The crystal was relaxed again in BEEF-vdW, from its ground state's magnetic order, and its volume grew by 3.8%."], "by_quantity": ["formation energy: BEEF-vdW, with its ensemble's spread"], "in_general": "The crystal, its elements and competing phases are relaxed in BEEF-vdW, which has an ensemble of variants (Wellendorff et al., 2012). All variants are GGAs with the same dispersion, so their spread misses shared errors. Of our 124 nonmagnetic compounds, 65% had a measured enthalpy within one spread. BEEF-vdW's formation enthalpies averaged 0.18 eV per atom too shallow for insulators, 0.12 for carbides, nitrides and borides, and about right for intermetallics. VASP gives the energies, their parts, forces and stresses, and ASE makes the ensemble's members from the parts. Our own scripts step the structures to their minima, take differences between phases, and work out the members' spread and shares."}, "notes": ["Energies in BEEF-vdW, by VASP. Each spread is one standard deviation over its ensemble of functionals, with the structures and densities held.", "It wasn't set against any competing phase.", "All the ensemble's functionals are GGAs, so its spread leaves out what a U or exact exchange would do to d or f electrons with moments. Our 124 test compounds had no moments."], "structure": {"cell": {"a": 3.572, "c": 8.819}, "sites": [["Zr", "2a", 0, 0, 0], ["Au", "4e", 0, 0, 0.3317]], "relaxed_in": "r²SCAN", "starting_structure": "a calculated one from the Materials Project"}, "values": {"formation_energy_in_BEEF-vdW_in_eV_per_atom": -0.529, "spread_of_the_formation_energy_over_BEEF-vdW's_ensemble_in_eV_per_atom": 0.154}, "notes_on_the_results": {"notes": ["The crystal was relaxed again in BEEF-vdW, from its ground state's magnetic order, and its volume grew by 3.8%.", "Formation energy: −0.529 eV per atom, with a spread of 0.154, from hcp Zr (space group P6_3/mmc) and fcc Au (space group Fm-3m)."], "on_the_method": {"uncertainty_of_the_calculation": {"formation energy": "0.15 eV per atom"}}}, "run_times": {"this_calculation": ["VASP, BEEF-vdW single point, 3 runs (6 atoms): from 46 s (50 k-points, spin-polarised, light settings) to 90 s (384 k-points, spin-polarised) on 16 vCPUs (Intel Xeon), summing to 3.1 min.", "The learned potential PET-OMat, finite-difference Hessian to precondition DFT's relaxation, 2 runs (6 atoms): 7 to 10 s each on 4 vCPUs (AMD EPYC).", "VASP, BEEF-vdW relaxation, 2 runs (6 atoms): 2.0 min (196 k-points, 4 steps) and 4.3 min (384 k-points, 3 steps) on 16 vCPUs.", "VASP, BEEF-vdW single point with its error ensemble, 3 runs: from 13 s (1 atom, 18×18×18 k-mesh) to 2.1 min (6 atoms, 384 k-points, spin-polarised) on 16 vCPUs (AMD EPYC), summing to 2.7 min.", "Together these used 3.3 vCPU-hours."]}}